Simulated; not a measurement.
{"formula": "Ti2PS2", "space_group": "R-3m", "property": "one free layer's structure and bands, and the energy to peel it off the crystal", "method": {"name": "r²SCAN+rVV10", "program": "dft", "known_error": "In our tests its exfoliation energies lay within the wide scatter of measurements for three crystals and 35% under the one measurement for a fourth, and of gapless layers only graphene has been compared, whose work function it put 0.3 eV too low."}, "notes": ["The layer's values leave out spin–orbit coupling.", "The shortest contact between the crystal's layers is S–S.", "The layer was relaxed with about 14 Å of vacuum between its images, keeping its symmetry, and wasn't tested for distortions or unstable vibrations. Its cell is converged to about 0.3% by its stress, with any steps made between relaxations in fixed cells.", "The space group and the ground state are the bulk crystal's, as are the sizes of the errors in the later notes, though their warnings about the method hold for the layer too."], "values": {"exfoliation_energy_meV_per_Å2": 23.9, "exfoliation_energy_meV_per_atom": 49, "layer_band_gap_eV": 0.0, "layer_states_at_fermi_level_per_eV_per_atom": 0.47, "layer_work_function_eV": 5.72, "layer_magnetic_order": "none", "layer_thickness_between_outermost_nuclei_Å": 5.73, "layer_strain_when_freed_percent": 0.0, "layer_spacing_in_the_crystal_Å": 8.63, "shortest_contact_between_layers_Å": 3.52}, "structure": {"free_layer": {"layer_group_in_its_standard_setting": "p-3m1", "cell": {"a": 3.444, "b": 3.444, "gamma": 120.0}, "columns": ["element", "x", "y", "height_Å"], "atoms": [["Ti", 0.6667, 0.3333, -1.482], ["Ti", 0.3333, 0.6667, 1.482], ["P", 0.0, 0.0, 0.0], ["S", 0.3333, 0.6667, -2.865], ["S", 0.6667, 0.3333, 2.865]], "relaxed_in": "r²SCAN+rVV10"}, "bulk_crystal": {"cell": {"a": 3.444, "c": 25.898}, "sites": [["Ti", "6c", 0, 0, 0.3905], ["P", "3a", 0, 0, 0], ["S", "6c", 0, 0, 0.2227]], "relaxed_in": "r²SCAN+rVV10", "starting_structure": "a calculated one from the Alexandria database"}}, "ground_state": {"method": "r²SCAN+rVV10", "program": "dft", "energy_above_hull_meV_per_atom": 73, "magnetic_order": "none"}, "run_times": {"this_property": ["r²SCAN+rVV10 single point, 8 runs (5 atoms): from 6 s (256 k-points, cell with vacuum) to 27 s (2,048 k-points) on 4 vCPUs (AMD EPYC), summing to 1.8 min.", "r²SCAN+rVV10 single point (5 atoms, 2,048 k-points): 19 s on 16 vCPUs (AMD EPYC).", "r²SCAN+rVV10 relaxation in a fixed cell (5 atoms, 256 k-points, cell with vacuum, 3 steps): 7 s on 16 vCPUs (AMD EPYC).", "r²SCAN+rVV10 single point with band energies (5 atoms, 256 k-points, bands at 168 k-points, cell with vacuum): 6 s on 16 vCPUs (AMD EPYC).", "Together these used 16 vCPU-minutes."]}}